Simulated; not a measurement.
{"formula": "BaCO3", "space_group": "Pnma", "property": "the cohesive energy", "method": {"name": "diffusion Monte Carlo on cohesion, starting from the crystal as relaxed in r²SCAN", "program": "QMCPACK 4.4.0; Quantum ESPRESSO 7.5", "as_run": ["QMCPACK calculated the energy by diffusion Monte Carlo, with the nodes of LDA's orbitals, for the structure that r²SCAN relaxed, and moved no atom."], "by_quantity": ["cohesive energy: diffusion Monte Carlo"], "in_general": "Fixed-node diffusion Monte Carlo on LDA's orbitals with ccECP pseudopotentials, extrapolated from two supercells and two time steps, without vibrations or spin–orbit coupling. In our tests this set-up missed twelve simple crystals' measurements without zero-point energy (Goldzak et al., 2022) by 0.05 eV per atom on average and 0.12 at most. r²SCAN's average was 0.06. This set-up missed some compounds of Ti or later groups' metals by up to 0.8. Quantum ESPRESSO gives the crystal's orbitals and size corrections, and QMCPACK its energy. The free atoms are QMCPACK's on PySCF's orbitals, or PySCF's alone for H, Li, Be, Na and Mg. Our own scripts extrapolate the energies.", "caveats": ["The error is that of the walks' statistics and of the extrapolation from two supercells to an endless crystal, with an allowance for the fixed nodes and the pseudopotentials. That allowance, 0.06 eV per atom, mostly cancels between two forms of one formula. But a run scatters by about 0.02, or about its statistical error where that is larger, and such scatter doesn't cancel."]}, "notes": ["QMCPACK calculated the energy by diffusion Monte Carlo, with the nodes of LDA's orbitals, for the structure that r²SCAN relaxed, and moved no atom.", "The error is that of the walks' statistics and of the extrapolation from two supercells to an endless crystal, with an allowance for the fixed nodes and the pseudopotentials. That allowance, 0.06 eV per atom, mostly cancels between two forms of one formula. But a run scatters by about 0.02, or about its statistical error where that is larger, and such scatter doesn't cancel. The statistical error is a chosen aim, which longer walks would lower."], "values": {"cohesive_energy_by_diffusion_Monte_Carlo_in_eV_per_atom": 5.97, "correction_by_diffusion_Monte_Carlo_to_the_cohesive_energy_in_eV_per_atom": -0.12}, "structure": {"cell": {"a": 6.396, "b": 5.332, "c": 8.948}, "sites": [["Ba", "4c", 0.2458, 0.25, 0.0838], ["C", "4c", 0.0823, 0.25, 0.7441], ["O", "4c", 0.0892, 0.25, 0.6001], ["O", "8d", 0.0825, 0.0406, 0.8163]], "relaxed_in": "r²SCAN", "starting_structure": "a measured one from the Crystallography Open Database"}, "notes_on_the_results": {"notes": ["Cohesive energy by diffusion Monte Carlo: 5.97 ± 0.08 eV per atom, from free atoms with the same pseudopotentials, without zero-point motion.", "r²SCAN itself gives 6.09 eV per atom, so the correction by diffusion Monte Carlo is −0.12 ± 0.08.", "The walks were in supercells of 20 and 60 atoms at a time step of 0.025 Ha⁻¹, and in the smaller at 0.05 too. Their cohesive energies were first corrected in LDA, by +0.052 and −0.001 eV per atom for their k-points, and by −0.328 and −0.109 for their size, after Kwee, Zhang and Krakauer (2008). The extrapolation to an endless crystal then changes the larger's by +0.030, and that to no time step by −0.085. The walks' statistics alone give an error of 0.027."], "on_the_method": {"uncertainty_of_the_calculation": {"cohesive energy": "0.08 eV per atom"}}}, "run_times": {"this_calculation": ["Quantum ESPRESSO, LDA ground states without and with the KZK finite-size correction (20 atoms, 4×4×4 k-mesh, 420 Ry cutoff): 24 min on 32 vCPUs (AMD EPYC)."]}}